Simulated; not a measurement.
{"formula": "CuSnOS", "space_group": "P4/nmm", "property": "lattice thermal conductivity", "of": {"temperature_K": 300}, "method": {"name": "harmonic phonons by finite displacements in r²SCAN+rVV10", "program": "Our DFT code for the forces and phonopy 4.13 for the interpolation, with our own scripts for the force constants and sums", "known_error": "In our tests of r²SCAN, 11 of 136 crystals with a measured structure had an imaginary mode, and in 7 crystals whose lowest mode was at 20i to 73i cm⁻¹, VASP's lay within 9 cm⁻¹ of it."}, "notes": ["The electrons are smeared by 0.15 eV, which weakens any anomaly that comes from the Fermi surface.", "In a metal an imaginary mode can depend on the functional: in our test on a compound without moments, one of about 70i cm⁻¹ in r²SCAN was a real 75 in PBEsol.", "The k-points can move a metal's low modes far: in our tests a denser mesh raised one by half in one metal, and made a large imaginary one real in another.", "The values leave out spin–orbit coupling."], "caution": "Some of these results are doubtful; see the notes after them.", "structure": {"origin_choice": 2, "cell": {"a": 3.526, "c": 12.693}, "sites": [["Cu", "2c", 0.25, 0.25, 0.4201], ["Sn", "2c", 0.25, 0.25, 0.902], ["O", "2a", 0.75, 0.25, 0], ["S", "2c", 0.25, 0.25, 0.6015]], "relaxed_in": "r²SCAN+rVV10", "starting_structure": "a calculated one from the Open Quantum Materials Database"}, "values": {"conductivity_W_per_m_K": null}, "ground_state": {"method": "r²SCAN+rVV10", "program": "our DFT code", "energy_above_hull_meV_per_atom": 359, "magnetic_order": "none"}, "notes_on_the_results": {"notes": ["No conductivity was calculated, since the Boltzmann equation needs every phonon to be real.", "The imaginary modes weren't calculated again with more k-points, although too few can make one where the bands are steep.", "There are imaginary modes at 4 of the 6 wavevectors that were calculated. The lowest calculated mode is 106i cm⁻¹ at R. It has 100% of its kinetic energy on S, and moves the atoms mostly perpendicular to c. S moves furthest. So the crystal, as calculated, would distort at 0 K, unless zero-point motion prevents it. Heat can make such a structure stable, which harmonic phonons can't show."]}, "run_times": {"this_property": ["Our DFT code, r²SCAN+rVV10 single point (8 atoms, 576 k-points): 20 s on 4 vCPUs (AMD EPYC).", "Our DFT code, r²SCAN+rVV10 single point, 24 runs: from 13 s (8 atoms, 576 k-points) to 55 s (16 atoms, 288 k-points) on 16 vCPUs (AMD EPYC), summing to 14 min.", "phonopy, phonon spectrum and thermal properties from given force constants (8 atoms): 2 s on 4 vCPUs (AMD EPYC).", "phonopy, phonon density of states from given force constants (8 atoms): 2 s on 4 vCPUs (AMD EPYC).", "Together these used 3.6 vCPU-hours."]}}